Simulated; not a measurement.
{"formula": "Na4MgH6", "space_group": "Cc", "property": "electric field gradients and quadrupole couplings", "method": {"name": "r²SCAN", "program": "dft", "known_error": "In our tests on 74 crystals, 83 quadrupole couplings of various elements lay typically 10% from the measured ones, and within 25% four times in five, though small ones can be far off."}, "notes": ["The gradients are for atoms at rest. Vzz is the tensor's principal value of largest size. A coupling is the size of eQVzz/h, for the isotope's tabulated quadrupole moment Q (Stone, IAEA, INDC(NDS)-0833, 2021). A site's number counts its element's sites in the structure's order.", "Our tests had no ²H.", "The remaining notes are on the crystal's structure and ground state.", "The gap in r²SCAN is typically 20 to 30% too narrow, by our tests."], "caution": "Some of these results are doubtful; see the notes after them.", "values": {"sites": {"Na1": {"Vzz_1e21_V_per_m2": 1.33, "asymmetry": 0.6, "Vzz_axis": "at 87° to the line to its nearest atom, an H", "isotope": "23Na", "quadrupole_coupling_size_MHz": 3.36, "highest_NQR_line_MHz": 1.77}, "Na2": {"Vzz_1e21_V_per_m2": 0.92, "asymmetry": 0.63, "Vzz_axis": "at 89° to the line to its nearest atom, an H", "isotope": "23Na", "quadrupole_coupling_size_MHz": 2.32, "highest_NQR_line_MHz": 1.24}, "Na3": {"Vzz_1e21_V_per_m2": -0.65, "asymmetry": 0.74, "Vzz_axis": "at 38° to the line to its nearest atom, an H", "isotope": "23Na", "quadrupole_coupling_size_MHz": 1.65, "highest_NQR_line_MHz": 0.895}, "Na4": {"Vzz_1e21_V_per_m2": 0.83, "asymmetry": 0.56, "Vzz_axis": "at 83° to the line to its nearest atom, an H", "isotope": "23Na", "quadrupole_coupling_size_MHz": 2.08, "highest_NQR_line_MHz": 1.09}, "Mg": {"Vzz_1e21_V_per_m2": -1.47, "asymmetry": 0.11, "isotope": "25Mg", "quadrupole_coupling_size_MHz": 7.09, "highest_NQR_line_MHz": 2.12}, "H1": {"Vzz_1e21_V_per_m2": 0.35, "asymmetry": 0.27, "isotope": "2H", "quadrupole_coupling_size_MHz": 0.024, "highest_NQR_line_MHz": 0.02}, "H2": {"Vzz_1e21_V_per_m2": 0.35, "asymmetry": 0.47, "isotope": "2H", "quadrupole_coupling_size_MHz": 0.024, "highest_NQR_line_MHz": 0.021}, "H3": {"Vzz_1e21_V_per_m2": 0.25, "asymmetry": 0.17, "isotope": "2H", "quadrupole_coupling_size_MHz": 0.018, "highest_NQR_line_MHz": 0.014}, "H4": {"Vzz_1e21_V_per_m2": 0.23, "asymmetry": 0.11, "isotope": "2H", "quadrupole_coupling_size_MHz": 0.016, "highest_NQR_line_MHz": 0.012}, "H5": {"Vzz_1e21_V_per_m2": 0.39, "asymmetry": 0.36, "isotope": "2H", "quadrupole_coupling_size_MHz": 0.027, "highest_NQR_line_MHz": 0.023}, "H6": {"Vzz_1e21_V_per_m2": -0.092, "asymmetry": 0.9, "isotope": "2H", "quadrupole_coupling_size_MHz": 0.0063, "highest_NQR_line_MHz": 0.0062}}}, "structure": {"cell": {"a": 9.733, "b": 5.818, "c": 11.854, "beta": 108.28}, "sites": [["Na", "4a", 0, 0.171, 0], ["Na", "4a", 0.1041, 0.2528, 0.2784], ["Na", "4a", 0.3078, 0.1944, 0.8515], ["Na", "4a", 0.3926, 0.2659, 0.1728], ["Mg", "4a", 0.16, 0.3331, 0.576], ["H", "4a", 0.0322, 0.4826, 0.124], ["H", "4a", 0.0517, 0.1816, 0.438], ["H", "4a", 0.1103, 0.0711, 0.6684], ["H", "4a", 0.2194, 0.3893, 0.9878], ["H", "4a", 0.345, 0.344, 0.6858], ["H", "4a", 0.3469, 0.1845, 0.3409]], "relaxed_in": "r²SCAN", "starting_structure": "a calculated one from the Alexandria database"}, "ground_state": {"method": "r²SCAN", "program": "dft", "energy_above_hull_meV_per_atom": 65, "magnetic_order": "none"}, "notes_on_the_results": {"notes": ["Where the asymmetry is near 1, Vzz's sign and axis say little."]}, "run_times": {"this_property": ["r²SCAN single point with electric field gradients (22 atoms, 144 k-points): 4 s on 16 vCPUs (AMD EPYC)."]}}